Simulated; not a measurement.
{"material": "amorphous Si₆₀Al₂₇B₁₃ oxide", "family": "silicate glasses and oxynitrides", "design": {"base": "Si", "second": "Al", "second_percent": 27, "third": "B", "third_percent": 13, "fourth": null, "fourth_percent": 0, "nitrogen": 0}, "nominal_atomic_percent": {"Al": 9.64, "B": 4.64, "O": 64.29, "Si": 21.43}, "method": "One cell of this glass, which learned potentials quenched from the melt and DFT then relaxed. One cell's values scatter about the glass's. Springs kept the hot anions from pairing. So fast a quench leaves more disorder than a real glass has, and the composition may really crystallise or unmix. VASP then calculated the cells in r²SCAN+rVV10 at one k-point, without spin. A cell counts as relaxed if no force is over 0.15 eV/Å. A learned potential proposes how the ions follow a strain or a field, and directions in which it slides are pinned. That can leave one cell's modulus a fifth too high. The moduli are Voigt's averages, an upper bound. Neighbours are counted within 1.32 times the cation's usual distance to its three nearest anions, and their means are over the cations. The mean bond length averages each kind of bond's median. The formation energy is from the elements' crystals and molecules, whose runs had their own cutoff and k-meshes, with no correction. The electrons' responses are plain r²SCAN's. The spectrum is of independent electrons on a finer mesh, with the empty bands raised by HSE06's shift. Tauc's line is fitted where α is 30,000 to 200,000 per cm, and no gap is given where it ends well below the cells' lowest transitions. The index is at 633 nm, from ε∞ in a finite field, with that spectrum's dispersion.", "check_against_measurements": {"summary": "Against measurements on dense films and bulk glasses of oxides and oxynitrides, this method's mean error, and its root-mean-square error in a change, were: density 1% low and 5% (45 cases); Young's modulus 18% low and 21% (29 cases); index 1% high and 3% (34 cases); dielectric constant κ 3% low and 37% (76 cases); Tauc gap 13% low and 23% (31 cases, and 1 with no value). Over amorphous materials of all sorts, they were 1% high and 2% for 50 bond lengths, and 1% high and 13% for 53 coordination numbers. No formation energy or thermal conductivity was compared.", "properties": {"density": {"bar": "met", "least_change_taken_as_resolved": "12%"}, "Young's modulus": {"bar": "missed, with an error in a change of 21% (23% among films), against a bar of 11% and 64% for predicting no change", "least_change_taken_as_resolved": "26%"}, "refractive index": {"bar": "missed, with an error in a change of 4.1% among films, against a bar of 3.5% and 19% for predicting no change", "least_change_taken_as_resolved": "7%"}, "dielectric constant κ": {"bar": "missed, with an error in a change of 37% (45% among films), against a bar of 15% and 90% for predicting no change", "least_change_taken_as_resolved": "45%"}, "Tauc gap": {"bar": "missed, with an error in a change of 23%, against a bar of 9% and 39% for predicting no change", "least_change_taken_as_resolved": "26%"}, "mean bond length": {"bar": "missed, with an error in a change of 2.7% among films, against a bar of 2% and 22% for predicting no change", "least_change_taken_as_resolved": "4%"}, "mean coordination number": {"bar": "missed, with an error in a change of 13% (15% among films), against a bar of 10% and 69% for predicting no change", "least_change_taken_as_resolved": "17%"}}}, "atoms_in_the_cell": {"Al": 10, "B": 4, "O": 63, "Si": 21}, "density_g_per_cm3": 2.223, "youngs_modulus_gpa": 66.851, "mean_coordination": 3.914, "mean_bond_length_angstrom": 1.638, "formation_energy_ev_per_atom": -2.938, "static_dielectric_constant": 4.236, "refractive_index": 1.48, "tauc_gap_ev": 7.055, "bulk_modulus_gpa": 43.534, "shear_modulus_gpa": 26.868, "electronic_dielectric_constant": 2.167, "hse06_gap_between_levels_at_gamma_ev": 6.296, "failures": [], "structure_from_the_learned_potential": {"cubic_cell_side_angstrom": 11.224, "positions_angstrom": {"Al": [[6.899, 10.403, 7.727], [6.214, 1.954, 4.913], [6.877, 9.751, 1.587], [7.552, 3.161, 7.122], [10.635, 7.889, 7.899], [8.751, 1.38, 0.508], [5.117, 4.656, 0.744], [5.174, 8.746, 3.78], [1.301, 7.412, 9.754], [7.96, 7.356, 8.261]], "B": [[6.17, 7.957, 10.501], [6.79, 1.386, 1.554], [5.879, 6.27, 2.192], [0.232, 0.882, 5.178]], "O": [[7.403, 7.206, 10.169], [7.81, 8.946, 2.839], [5.127, 3.112, 4.231], [8.761, 1.754, 7.379], [6.027, 2.239, 6.656], [1.063, 8.484, 4.737], [4.735, 5.074, 8.957], [5.382, 10.066, 2.546], [0.827, 0.643, 3.988], [0.722, 10.696, 10.646], [0.514, 2.059, 10.573], [8.818, 5.815, 8.278], [10.004, 7.718, 3.819], [9.142, 8.574, 8.232], [6.575, 8.654, 7.932], [5.711, 3.542, 10.894], [0.676, 8.919, 8.784], [5.323, 5.01, 2.535], [2.68, 6.845, 8.939], [7.0, 3.762, 8.621], [5.564, 0.424, 4.52], [3.142, 4.957, 4.06], [1.72, 0.101, 8.222], [7.805, 4.335, 5.852], [10.216, 0.706, 1.064], [4.732, 2.368, 8.861], [7.635, 2.412, 1.408], [6.546, 5.944, 0.944], [5.328, 11.156, 7.729], [7.393, 0.163, 1.104], [1.682, 9.809, 2.556], [7.145, 6.762, 6.614], [1.538, 4.93, 1.936], [10.669, 4.01, 9.138], [5.038, 7.545, 9.901], [7.825, 6.39, 3.996], [1.623, 4.403, 10.531], [1.43, 6.91, 0.158], [10.386, 0.032, 8.572], [9.134, 5.391, 10.825], [11.024, 6.621, 9.182], [10.177, 0.451, 5.366], [2.367, 7.208, 2.846], [3.663, 5.464, 0.497], [5.579, 5.577, 5.029], [10.787, 7.172, 6.362], [1.639, 2.789, 8.354], [4.586, 7.125, 7.287], [3.413, 1.534, 6.816], [7.771, 11.063, 9.051], [3.561, 9.045, 4.223], [1.546, 0.962, 1.45], [5.904, 8.615, 5.32], [5.574, 7.414, 2.692], [8.769, 6.997, 1.551], [6.332, 8.885, 0.199], [3.324, 0.567, 3.185], [5.523, 1.405, 2.037], [0.868, 1.562, 6.172], [7.956, 1.822, 4.916], [8.996, 1.821, 10.086], [0.65, 5.892, 4.303], [7.878, 10.735, 6.319]], "Si": [[1.905, 5.72, 3.298], [4.883, 0.331, 3.096], [2.177, 8.649, 3.578], [8.703, 0.787, 5.887], [0.831, 3.319, 9.65], [1.817, 0.18, 2.817], [8.056, 6.373, 0.264], [4.704, 4.609, 4.077], [8.986, 0.834, 8.845], [7.189, 5.696, 5.336], [0.408, 0.798, 0.336], [1.907, 1.504, 7.399], [4.233, 6.606, 8.803], [2.053, 5.459, 0.468], [0.553, 10.571, 9.046], [11.199, 7.291, 4.841], [5.557, 3.69, 9.303], [5.866, 7.859, 6.684], [8.591, 7.565, 3.095], [9.9, 5.398, 9.352], [4.858, 1.432, 7.548]]}}, "structure_relaxed_by_dft": {"cubic_cell_side_angstrom": 11.259, "positions_angstrom": {"Al": [[6.928, 10.434, 7.738], [6.203, 1.959, 4.937], [6.911, 9.782, 1.595], [7.565, 3.168, 7.147], [10.669, 7.911, 7.928], [8.764, 1.361, 0.484], [5.132, 4.685, 0.744], [5.198, 8.767, 3.792], [1.304, 7.427, 9.779], [7.984, 7.378, 8.294]], "B": [[6.191, 7.983, 10.542], [6.826, 1.391, 1.562], [5.9, 6.293, 2.196], [0.239, 0.89, 5.191]], "O": [[7.429, 7.237, 10.201], [7.853, 8.979, 2.843], [5.147, 3.137, 4.249], [8.776, 1.753, 7.389], [6.033, 2.256, 6.681], [1.08, 8.51, 4.737], [4.765, 5.092, 8.988], [5.436, 10.098, 2.578], [0.86, 0.64, 4.015], [0.708, 10.746, 10.674], [0.505, 2.078, 10.621], [8.841, 5.834, 8.307], [10.048, 7.731, 3.823], [9.174, 8.588, 8.268], [6.602, 8.687, 7.951], [5.714, 3.553, 10.939], [0.67, 8.945, 8.824], [5.338, 5.033, 2.54], [2.698, 6.867, 8.982], [7.022, 3.755, 8.656], [5.535, 0.434, 4.56], [3.162, 4.991, 4.062], [1.724, 0.1, 8.261], [7.818, 4.35, 5.884], [10.228, 0.697, 1.05], [4.751, 2.373, 8.897], [7.671, 2.417, 1.391], [6.559, 5.962, 0.936], [5.364, 11.202, 7.75], [7.422, 0.157, 1.099], [1.687, 9.838, 2.558], [7.159, 6.779, 6.649], [1.548, 4.949, 1.94], [10.703, 4.03, 9.181], [5.061, 7.562, 9.94], [7.855, 6.433, 4.038], [1.631, 4.418, 10.564], [1.427, 6.928, 0.151], [10.422, 0.03, 8.58], [9.169, 5.432, 10.857], [11.066, 6.637, 9.199], [10.199, 0.496, 5.354], [2.378, 7.233, 2.848], [3.673, 5.488, 0.501], [5.604, 5.603, 5.036], [10.832, 7.224, 6.378], [1.631, 2.788, 8.391], [4.611, 7.147, 7.324], [3.421, 1.538, 6.86], [7.805, 11.086, 9.062], [3.582, 9.075, 4.216], [1.525, 0.965, 1.459], [5.918, 8.633, 5.339], [5.611, 7.436, 2.709], [8.769, 7.002, 1.572], [6.358, 8.902, 0.217], [3.343, 0.552, 3.143], [5.571, 1.404, 2.077], [0.87, 1.542, 6.21], [7.944, 1.821, 4.929], [9.019, 1.816, 10.1], [0.662, 5.919, 4.318], [7.914, 10.766, 6.331]], "Si": [[1.913, 5.745, 3.304], [4.904, 0.321, 3.111], [2.192, 8.678, 3.577], [8.722, 0.795, 5.889], [0.829, 3.332, 9.69], [1.82, 0.175, 2.819], [8.076, 6.399, 0.263], [4.724, 4.635, 4.085], [9.017, 0.829, 8.856], [7.214, 5.719, 5.364], [0.392, 0.807, 0.338], [1.91, 1.503, 7.435], [4.254, 6.626, 8.84], [2.06, 5.478, 0.467], [0.549, 10.602, 9.075], [11.245, 7.322, 4.852], [5.577, 3.7, 9.343], [5.886, 7.885, 6.709], [8.623, 7.59, 3.115], [9.931, 5.42, 9.379], [4.873, 1.44, 7.58]]}}, "run_times": ["melt and quench on the learned potential PET-MAD-S 1.6, 6 runs (98 atoms): 4,303 to 10,274 s each on 4 vCPUs (AMD EPYC, Intel Xeon).", "r²SCAN+rVV10 relaxation in VASP, 6 runs (98 atoms): 198 to 722 s each on 16 vCPUs (AMD EPYC, Intel Xeon).", "r²SCAN response to a field in VASP, 3 runs (98 atoms): 831 to 1,551 s each on 16 vCPUs (AMD EPYC, Intel Xeon).", "r²SCAN+rVV10 force constants in VASP, 3 runs (98 atoms): 342 to 700 s each on 16 vCPUs (AMD EPYC, Intel Xeon).", "r²SCAN+rVV10 elastic constants in VASP, 5 runs (98 atoms): 583 to 1,071 s each on 16 vCPUs (AMD EPYC, Intel Xeon).", "HSE06 levels in VASP, 3 runs (98 atoms): 135 to 148 s each on 16 vCPUs (AMD EPYC).", "r²SCAN optical spectrum in VASP, 3 runs (98 atoms): 440 to 607 s each on 16 vCPUs (AMD EPYC, Intel Xeon).", "r²SCAN response to a field in VASP (again, by damped steps, as the Born charges had missed their sum rule) (98 atoms): 1,138 s on 16 vCPUs (Intel Xeon)."]}